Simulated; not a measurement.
{"formula": "Na3MnBr6", "space_group": "C2/c", "property": "orbital make-up of the electronic states", "method": {"name": "r²SCAN+U+rVV10 (U = 1.7 eV on Mn), with Löwdin's projections of the states", "program": "our DFT code", "known_error": "In our tests on eleven compounds of Cr to Ni, VASP's U, which acts on other orbitals than our DFT code's, gave the d states 1 to 9 points more of the valence edge, in one made the lowest empty state another band's, and moved the d states' centre up by up to 0.4 eV and the anion's p down by up to 0.6 in the five where those were compared, while another choice of orbitals often changes a share by 10 to 60% of itself."}, "notes": ["Our DFT code projects the states on free atoms' orbitals, made orthogonal by Löwdin's method, and our own script averages over energy, so counts and shares are approximate.", "A shell's centre is the mean energy of the middle 80% of its filled states, over all its element's atoms, and its marks are the means around their 10% and 90% points. Its count includes its share of the bonds, so a formally empty shell has one too.", "Energies are from the valence-band top, and states are counted down to −12 eV, or −17 for Br 4p. A shell may have gaps between its marks, so its centre is a mean and needn't be a level. Weight in a distant band can pull a mark far out, and the centre too.", "The U lowers the filled states of the shell that it acts on and raises the empty ones, so these figures depend on its size.", "The shares of the highest filled and the lowest empty state are means over any states that are degenerate with them. Those within 0.3 eV can differ, since a flatter band nearby can outweigh that state.", "The rest of the states lies in shells that aren't named, such as most elements' outer s, or in no orbital, as between the atoms. Most metals' empty p shells aren't projected on, so their neighbours' counts and shares take in part of that weight.", "These states are calculated without spin–orbit coupling, which would split Br 4p.", "The remaining notes are on the crystal's structure and ground state.", "In our tests on five chlorides and bromides, the gap in r²SCAN with a U was up to 1.5 eV too narrow.", "r²SCAN+U+rVV10 can choose the wrong magnetic order, or give one to a crystal that really has none."], "caution": "The crystal's structure or ground state is in some doubt; see the notes after the results.", "values": {"filled_shells": {"Mn 3d": {"electrons_per_atom": 5.1, "centre_eV": -3.93, "lower_mark_eV": -4.5, "upper_mark_eV": -1.8}, "Br 4p": {"electrons_per_atom": 5.6, "centre_eV": -1.72, "lower_mark_eV": -3.3, "upper_mark_eV": -0.7}}, "shares_within_0.3_eV_of_the_valence_band_top_percent": {"Br 4p": 81, "Mn 3d": 17, "the rest": 2}, "shares_within_0.3_eV_of_the_conduction_band_bottom_percent": {"Br 4p": 72, "Mn 3d": 26, "the rest": 2}, "shares_of_the_highest_filled_state_percent": {"Br 4p": 82, "Mn 3d": 17, "the rest": 1}, "shares_of_the_lowest_empty_state_percent": {"Br 4p": 69, "Mn 3d": 27, "the rest": 3}, "other_spins_edge_below_the_valence_band_top_eV": 0.59, "other_spins_edge_above_the_conduction_band_bottom_eV": 3.17, "top_and_bottom_have_opposite_spins": false}, "structure": {"cell": {"a": 7.035, "b": 12.681, "c": 12.695, "beta": 92.48}, "sites": [["Na", "4e", 0, 0.0082, 0.25], ["Na", "8f", 0.0032, 0.3363, 0.961], ["Mn", "4e", 0, 0.3346, 0.25], ["Br", "8f", 0.1313, 0.1844, 0.1276], ["Br", "8f", 0.1582, 0.4759, 0.1287], ["Br", "8f", 0.2079, 0.1578, 0.6326]], "relaxed_in": "r²SCAN+U+rVV10 (U = 1.7 eV on Mn)", "starting_structure": "a calculated one from the Open Quantum Materials Database"}, "ground_state": {"method": "r²SCAN+U+rVV10", "program": "our DFT code", "energy_above_hull_meV_per_atom": 63, "magnetic_order": "ferromagnetic"}, "notes_on_the_results": {"notes": ["The remaining notes are on the crystal's structure and ground state.", "The crystal's relaxation began in space group P-31c with 20 atoms in the primitive cell, and didn't keep that symmetry.", "The electrons with a U may settle in several states, and this is the lowest that a search found in this cell."]}, "run_times": {"this_property": ["Our DFT code, r²SCAN+U+rVV10 single point with density of states (40 atoms, 36 k-points, 200-point k-mesh for the density of states, spin-polarised): 4.7 min on 16 vCPUs (AMD EPYC)."]}}